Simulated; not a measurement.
{"fragment": "HCl", "formula": "HCl", "covered_by": "Cl*, 6 in the cell, or 5.9 a nm²", "face": "Ru(0001)", "about": "Part of a network of reactions for the thermal atomic layer deposition of Ru on itself. The slab was cut from the crystal at rev-vdW-DF2's lattice (a = 2.711, c = 4.276 Å), and is 6.4 Å thick, with its lowest 50% of atoms held. In rev-vdW-DF2's tests of this slab with Cl, CO and an adatom, a finer k-mesh than the energies' moved an energy of adsorption by up to 0.01 eV (0.5%), a wider cell (where the site was the same) by 0.01 eV (0.6%), and more held layers by 0.07 eV (3.3%), where the percentages are of those energies' mean size.", "method": "Plane-wave PAW DFT in our DFT code. rev-vdW-DF2 made the structures and vibrations, from starts that learned potentials proposed, and r²SCAN+rVV10, optB88-vdW and RPBE are single points on those structures. optB88-vdW is close kin to rev-vdW-DF2, so their agreement shows little. RPBE has no dispersion, so it binds large fragments too weakly, to the slab and to each other. A star marks what is adsorbed. Energies are electronic, with no zero-point energy unless they say so. PET-MAD ran with D3 dispersion. The slab is Ru64, with its lowest 32 atoms held, in a cell of 1.02 nm² by 22.5 Å, with a dipole correction. Its k-mesh is 2×2 shifted for structures and 3×3 shifted for energies, which are extrapolated from a Gaussian smearing of 0.2 eV. Each energy had a search for lower electronic states. rev-vdW-DF2's also tested for a magnet, and the other methods have spin only where it found one. In a bond or a structure the slab's atoms are marked (s) and the layer's (l), and z is from the slab's highest atom under the layer alone. Atoms count as bonded within 1.22 times the sum of their covalent radii plus 0.1 Å, and hollows of different stacking aren't told apart. Wavenumbers are with the slab held still, so by the reduced mass the stretch of a bond to one of its atoms is too low, by up to about half where that atom is much the lighter. The layer is held still too, so the stretch of a heavy atom's bond to one of its light atoms can be several times too low. The layer's copies are spectators, and whatever the equation names is added to them. Every structure has that same count, which stay whole on the slab but are arranged anew, and its energy is taken against the layer alone, as its own search arranged it, which needn't be the lowest way. What is added can squeeze the spectators into the rest of a small cell, which can cost more than on a wide face at this coverage. Only a metal atom that is added, bare or in a complex, may bond to spectators, and not if one of its ligands is their like. Any other bond to one counts as another species, and so as another step. Whether such a layer would form, or last at a process's temperature, isn't tested here.", "the_layer_alone_in_rev-vdW-DF2": {"copies_by_their_bonds": {"Cl to 3 Ru": 4, "Cl to 2 Ru": 2}}, "known_errors": ["Against 9 binding energies of H, O and small molecules on Ru, Rh and Ir, derived from measurements, the mean absolute error was 0.33 eV (29% of the mean size) in rev-vdW-DF2, 0.49 (43%) in r²SCAN+rVV10, 0.33 (29%) in optB88-vdW and 0.29 (25%) in RPBE. In rev-vdW-DF2, all of them were too strong. RPBE's error is mostly that of NH₃ and two alkanes, which it binds too weakly or not at all. In rev-vdW-DF2, 7 differences between them of over 0.2 eV (0.61 on average) were 25% off, and 100% had the right sign. So rev-vdW-DF2 missed our pass mark (0.2 eV and 25%, with differences under 50% off and 85% right in sign). Trends between faces are barely tested. No measured case had a halogen, a precursor or a large ligand, or was on Mo or a compound.", "That check is of clean faces. Among spectators only two values were checked, water's binding among O on Ru and CO's barrier to burning among O on Rh (with 0.44 of a layer, against the measured 0.5), and the mean absolute error was 0.18 eV (20% of the mean size) in rev-vdW-DF2, 0.33 (37%) in r²SCAN+rVV10, 0.18 (21%) in optB88-vdW and 0.27 (30%) in RPBE. These are too few for a pass.", "A lower arrangement may exist. A fragment that is no step's reactant has seldom had such a start.", "Of 161 random states and tops on covered faces, a search twice as long from another seed found one lower by over 0.1 eV for 29 (18%), by 1.12 eV at most, and only a higher one for 25. It found one for 1 of the 2 that had none.", "In 14 random cases with no spin in the narrower cells, VASP's r²SCAN+rVV10 gave the saddles' heights over their two ends within 0.008 eV of this program's on average (1.0% of their mean size), and 0.04 eV at worst."], "search": "The learned potential PET-MAD relaxed 72 starts, and then 32 changes to the lowest. Some were set aside, as it broke up (14 starts); it bonded to a spectator (9 starts). Another learned potential relaxed the lowest again. DFT relaxed 4 of the proposed structures.", "reaction": "HCl(g) → HCl*", "its_energy_eV": {"covered": {"rev-vdW-DF2": -0.55, "r²SCAN+rVV10": -0.66, "optB88-vdW": -0.62, "RPBE": 0.02, "range": "0.68 eV, 147% of their mean size (0.11 eV without RPBE)", "signs": "too near zero to tell"}}, "in_rev-vdW-DF2": {"bonded": "Cl to 1 Ru", "bonds_to_the_slab_Å": {"Cl1–Ru(s)": [2.52]}, "own_bonds_Å": {"Cl1–H2": 1.33}, "bader_charge_e": 0.05, "bader_charges_e": {"Cl1": -0.28, "H2": 0.34}, "work_function_eV": {"the_layer_alone": 5.26, "with_it": 5.09}, "wavenumbers_cm-1": "75 107 161 388 580 2294", "to_the_nearest_spectators_Å": ["H2–Cl(l) 2.16", "Cl1–Cl(l) 3.74", "Cl1–Cl(l) 3.82"], "structure_Å": "Cl1 0.00 0.00 2.55; H2 -1.24 0.48 2.63; Ru(s) 0.11 -0.06 0.03; Cl(l) -3.26 1.02 2.11; Cl(l) 2.83 2.40 2.05; Cl(l) 0.93 -3.67 2.05"}, "notes": ["So that value says nothing of the layer's effect, and isn't given."], "run_times": ["a search for a fragment's layers with the learned potential PET-MAD (77 atoms): 969 s on 16 vCPUs (AMD EPYC).", "anneals by molecular dynamics, and relaxations with a learned potential, and not DFT (70 atoms): 92 s on one shared H100.", "relaxations with a learned potential, and not DFT, 2 runs (70 to 72 atoms): 1 to 2 s each on one shared H100.", "rev-vdW-DF2 relaxation of a slab in our DFT code, 8 runs (70 to 72 atoms): 33 to 132 s each on 16 vCPUs (AMD EPYC, Intel Xeon).", "rev-vdW-DF2 single point on a slab in our DFT code, with a search for lower electronic states, 3 runs (70 to 72 atoms): 41 to 711 s each on 16 vCPUs (AMD EPYC, Intel Xeon).", "a search for a fragment's poses with the learned potential PET-MAD (66 atoms): 140 s on 16 vCPUs (AMD EPYC).", "a search for a fragment's poses among spectators with the learned potential PET-MAD (72 atoms): 256 s on 16 vCPUs (AMD EPYC).", "r²SCAN+rVV10 single point on a slab in our DFT code, with a search for lower electronic states, 2 runs (70 to 72 atoms): 159 to 179 s each on 16 vCPUs (AMD EPYC, Intel Xeon).", "optB88-vdW single point on a slab in our DFT code, with a search for lower electronic states, 2 runs (70 to 72 atoms): 43 to 64 s each on 16 vCPUs (AMD EPYC).", "RPBE single point on a slab in our DFT code, with a search for lower electronic states, 2 runs (70 to 72 atoms): 26 to 46 s each on 16 vCPUs (AMD EPYC).", "rev-vdW-DF2 force constants of an adsorbate by finite differences in our DFT code (72 atoms): 188 s on 16 vCPUs (Intel Xeon)."]}